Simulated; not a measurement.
{"capacitor": "A film of polar (Pca2₁) Hf₀.₅Zr₀.₅O₂ (001), 8 cation planes thick, at the polar bulk's lattice, between LaO-ended LaNiO₃(001) electrodes, polarised upwards, with one O moved from the film's outermost layer into the electrode at the bottom face", "model": "It's a periodic stack at 0 K, which starts as one domain with abrupt, coherent interfaces, though the search may move their outermost anions. One slab of the electrode joins the film's top to the next image's bottom, which shorts the capacitor. The cell's area is 52.8 Å², each plane has 4 of the film's cations, and the electrodes are strained onto it. The alloy is one ordered arrangement, with the same composition in every layer, so its gap can differ from a random alloy's. Unless a change is named, the film starts stoichiometric, with each face ending in half of a plane of O, one for each outermost cation. Polarisation is counted from the cubic fluorite's, with every O kept between its two planes of cations.", "method": "Plane-wave PAW DFT in VASP 6.6.1 at 520 eV, with 4 irreducible k-points, Gaussian smearing of 0.15 eV and no spin. For each face the learned potential PET-MAD proposed structures, from a basin-hopping search of the registry and the outermost atoms' places, at one orientation of the electrode. Where it found several low ones, they were ranked by three DFT steps each, in a film of 6 cation planes whose middle was held as in the bulk. The whole stack's atoms and its third cell vector were then relaxed in r²SCAN+rVV10, with PET-MAD proposing the steps. Every other method is a single point on that structure. In that relaxed stack PET-MAD tried 12 anions to take and 24 places for the atom. After three DFT steps its best starts had 0.00 eV, 0.28 eV and -0.17 eV (where the defect left its sort of site) over the one that was relaxed in r²SCAN+rVV10, as a neutral cell. The defect repeats every 53 Å² (1.9×10¹⁴ cm⁻²), with its nearest image 7.3 Å away. A defect can trade electrons with the electrodes, and a charged one is then a sheet of charge, which can cost more than a dilute one would. No atom enters or leaves the cell. Where atoms took each other's sites, the defect is given where it ended. The emptied site is carried with the cation planes beside it. The bands' shifts are those of the electrostatic potential at the cations. A barrier is the distance from the Fermi level to the film's band edge, extrapolated to its outermost cations along the straight line of the electrostatic potential at its middle's atoms, whose slope is the field. In a polar (001) fluorite that line is fitted with a tail from each face, which falls to 31% a plane, so its field is the one that the middle would have without the faces' distortions. r²SCAN+rVV10's edges are those of a crystal that repeats the film's middle, on a Γ-centred mesh and without spin–orbit coupling. A layer's offset is null where it lacks a fifth or more of the bulk's anions. The outermost layer has the O on both sides of the outermost cations.", "known_errors": "Against measurements of which electrode takes more oxygen from Hf₀.₅Zr₀.₅O₂, three of four pairs are in the right order, which just misses our mark. TiN rightly comes before RuO₂, Mo and Pt, but W wrongly comes after Pt, by 0.3 eV (9%). Faces of nearly the same energy can have very different barriers, and the search can miss a lower one. Between HfO₂, Hf₀.₅Zr₀.₅O₂ and ZrO₂ on one electrode, beyond the usual shift between those films, 30% of the barriers differed by over 0.25 eV (14% of their mean), and the worst by 2.5 eV, which can reverse the change on switching. So such a difference may come from the face that was found, and not from the film or electrode.", "numerical_checks": "The relaxation took 13 DFT points, and left a largest force of 0.026 eV/Å. A single point with spin ended with moments of up to 1.20 µB, on Ni, and an energy 1.149 eV a cell lower.", "doubts": ["The electrode is strained by up to 6.2%.", "In the capacitor that it's compared with, spin moves r²SCAN+rVV10's barriers by up to 0.218 eV (4.7% of its gap), and the voltage across the film from -0.806 to -0.940 V (by 17%).", "Some of these results are doubtful; see the notes after them."], "the_film's_bulk": {"lattice": "stress-free", "atoms_in_its_cell": 12, "that_cell's_r²SCAN+rVV10_edges_A": [5.245, 5.035, 5.057], "angles_deg": [90.0, 90.0, 90.0], "gaps_eV": {"r²SCAN+rVV10": 4.59, "PBEsol": 4.03, "LDA": 3.97, "RPBE": 4.14, "TASK": 5.33, "HSE06": 5.75}, "the_polar_phase's_r²SCAN+rVV10_polarisation_across_the_film_uC_per_cm2": 54.7, "its_PBEsol_optical_permittivity": 5.22}, "the_electrodes": {"crystal": "cubic perovskite LaNiO₃", "face": "LaO-ended LaNiO₃(001)", "r²SCAN+rVV10_bulk_a_b_c_A": [3.795, 3.795, 3.795], "principal_strains_to_fit_the_film_percent": [-2.3, -6.2], "atomic_planes": 7, "atoms_in_its_first_plane": {"O": 4, "La": 4}}, "energy_to_make_it_eV": {"r²SCAN+rVV10": 3.53, "PBEsol": 3.0, "LDA": 3.03, "RPBE": 2.95, "the_methods_agree_in_sign": "yes", "PBEsol_on_a_finer_k-mesh": 2.99, "r²SCAN+rVV10_with_spin": 3.91}, "without_the_defect": {"outcome": "It stays polar, with 85% of the bulk's polarisation across its middle.", "r²SCAN+rVV10_barriers_at_the_bottom_and_top_eV": {"for_electrons": [3.32, 2.51], "for_holes": [1.3, 2.1]}, "r²SCAN+rVV10_upward_field_MV_per_cm": -4.6}, "r²SCAN+rVV10_surroundings": {"the_emptied_site": {"height_above_the_bottom_cation_plane_A": -1.2, "its_nearest_atoms_before_A": "Hf 2.12; Zr 2.19; La 2.45; O 2.46; La 2.48; O 2.64; O 2.68; O 2.71", "and_after_A": "O 1.51; O 1.90; Zr 2.18; O 2.33; Hf 2.39; La 2.47; O 2.65; La 2.65"}, "the_moved_or_added_atom": {"height_above_the_bottom_cation_plane_A": -3.77, "its_nearest_atoms_A": "O 1.50; Ni 1.84; La 2.39; La 2.44; O 2.55; O 2.57; O 2.66; Ni 2.86", "Bader_charge_e": -0.7, "depth_past_the_electrode's_first_plane_of_metal_A": 0.84}, "electrons_that_the_electrode's_own_atoms_gain_at_the_bottom_and_top_by_Bader": [0.34, 0.14], "cation_planes_from_the_bottom": {"height_A": [0.0, 2.51, 5.04, 7.57, 10.09, 12.61, 15.13, 17.52], "cations'_offset_above_their_layer's_anions_A": [null, 0.29, 0.29, 0.29, 0.3, 0.3, 0.33, null], "that_offset_in_the_bulk_A": [0.29, 0.29, 0.29, 0.29, 0.29, 0.29, 0.29, 0.29], "states_at_the_Fermi_level_per_eV_and_cation": [0.0044, 0.00023, 1.3e-05, 1.4e-06, 1.4e-06, 1.3e-05, 0.0001, 0.0024], "cations'_mean_Bader_charge_e": [2.62, 2.67, 2.67, 2.67, 2.67, 2.67, 2.67, 2.62], "that_offset_without_the_defect_A": [null, 0.24, 0.25, 0.25, 0.26, 0.26, 0.29, null], "the_defect's_shift_of_the_bands_against_the_Fermi_level_eV": [-0.48, -0.78, -0.75, -0.64, -0.54, -0.43, -0.34, -0.22]}}, "r²SCAN+rVV10_structure": {"formula": "O104Zr16Hf16La16Ni12", "cell_A": [[5.247, 5.035, 0.0], [-5.244, 5.035, 0.0], [2.784, -0.251, 35.513]], "only_these_atoms_are_printed": "those within 4.5 Å of the defect", "the_emptied_site_x_y_z_A": [3.75, 6.14, -1.2], "atoms_x_y_z_A": "O 2.46 2.52 -7.29; O -0.38 5.30 -7.25; La -0.27 7.78 -7.09; La -2.81 5.18 -7.06; O 0.84 3.72 -5.56; O 3.48 4.09 -5.26; O -1.25 1.70 -5.25; Ni 5.03 5.19 -5.03; O -3.89 6.21 -5.03; Ni 2.45 7.67 -5.00; Ni -0.09 5.11 -4.97; O -0.95 6.65 -4.93; Ni 2.19 2.78 -4.90; O -1.72 4.18 -4.71; O 0.93 8.70 -4.70; O 1.50 6.07 -4.68; O -1.82 7.05 -3.77; La -0.43 2.69 -3.05; O -0.27 0.32 -3.02; La -3.10 5.15 -2.96; La 2.72 4.68 -2.90; La 0.35 7.32 -2.78; O 2.71 6.84 -2.04; O 0.60 5.13 -1.84; O 1.63 2.23 -1.82; O -1.46 3.90 -1.24; O 1.18 8.89 -1.20; O -1.39 8.53 -1.17; Zr -2.66 2.59 -0.12; Zr 2.47 2.45 0.00; Hf -0.14 4.88 0.02; Hf -0.15 9.70 0.10; O 3.37 5.81 0.63; O 0.73 6.62 0.63; O 0.69 1.43 0.69; O 1.39 3.88 1.08; O -1.19 3.45 1.26; O -3.83 3.88 1.30; O -1.21 8.47 1.34; Hf 0.18 2.44 2.47; Zr 2.82 4.85 2.48"}, "notes_on_the_results": {"doubts": ["In the capacitor that it's compared with, the bottom electrode's plane 1, counted from the film, rearranged, with atoms 0.7 Å (rms) from its crystal's sites.", "In the capacitor that it's compared with, the top electrode's plane 1, counted from the film, rearranged, with atoms 0.5 Å (rms) from its crystal's sites.", "Spin moves one of its differences of energy by 0.38 eV a cell (by 11%), as is shown beside it.", "Atoms near the defect ended up to 1.4 Å from their sites, so the energy includes their moving, and it may be spread over several sites.", "At one face or both, the electrode's atoms moved by a median of up to 0.4 Å against the film, so the energy includes its sliding or rearranging."]}, "run_times": ["r²SCAN+rVV10 relaxation of the film's bulk crystal in VASP (12 atoms): 974 s on 32 vCPUs (AMD EPYC).", "r²SCAN+rVV10, PBEsol, LDA, RPBE, TASK band edges of the film's bulk crystal in VASP (12 atoms): 110 s on 32 vCPUs (AMD EPYC).", "HSE06 band edges of the film's bulk crystal in VASP (12 atoms): 2,856 s on 32 vCPUs (AMD EPYC).", "r²SCAN+rVV10 Berry phases and PBEsol optical permittivity of the film's bulk crystal in VASP (12 atoms): 1,084 s on 32 vCPUs (AMD EPYC).", "r²SCAN+rVV10 relaxation of an electrode's bulk crystal in VASP (5 atoms): 540 s on 16 vCPUs (AMD EPYC).", "search for an interface's structure with the learned potential PET-MAD, 2 runs (116 atoms): 537 to 870 s each on 32 vCPUs (AMD EPYC, Intel Xeon).", "first relaxation of a capacitor with the learned potential PET-MAD, 8 runs (140 to 164 atoms): 15 to 23 s each on 8 vCPUs (AMD EPYC, Intel Xeon).", "r²SCAN+rVV10 relaxation of a capacitor in VASP, with steps from PET-MAD, 15 runs (140 to 164 atoms): 5,123 to 16,931 s each on 32 vCPUs (AMD EPYC, Intel Xeon).", "search for a defect's site with the learned potential PET-MAD (164 atoms): 272 s on 32 vCPUs (Intel Xeon).", "r²SCAN+rVV10 single point of a capacitor in VASP, with Bader charges by critic2, 2 runs (164 atoms): 3,962 to 5,692 s each on 32 vCPUs (Intel Xeon).", "PBEsol, LDA, RPBE single points of a capacitor in VASP, 2 runs (164 atoms): 2,524 to 2,659 s each on 32 vCPUs (AMD EPYC, Intel Xeon).", "PBEsol single point of a capacitor in VASP, 2 runs (164 atoms): 2,413 to 4,477 s each on 32 vCPUs (AMD EPYC, Intel Xeon).", "r²SCAN+rVV10 single point of a capacitor with spin in VASP, 2 runs (164 atoms): 5,429 to 5,699 s each on 32 vCPUs (AMD EPYC, Intel Xeon).", "single points of a capacitor in VASP, with no result: 4,960 s on 32 vCPUs (AMD EPYC).", "r²SCAN+rVV10 band edges and Berry phase of a crystal that repeats the film's middle in VASP (12 atoms): 104 s on 32 vCPUs (AMD EPYC)."]}